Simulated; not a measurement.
{"formula": "BaGaF5", "space_group": "P2_12_12_1", "property": "Seebeck coefficient against doping and temperature", "of": {"carriers": "holes"}, "method": {"name": "Boltzmann equation at a constant relaxation time, on HSE06's bands with spin–orbit coupling, as our own script fitted them to its levels and r²SCAN's", "program": "The DFT code and BoltzTraP2 26.3.1", "known_error": "In our only tests with gaps over 1 eV in r²SCAN, on three oxides and TiCoSb, whose gaps reach 2.2 eV, it fell short of all 14 measured coefficients, typically by a third."}, "notes": ["BoltzTraP2 interpolated the bands from 83 k-points that symmetry leaves distinct, and misses further points near the edges by about 1 meV.", "Each mass is that of one parabolic band with as many holes and the same conductivity or Seebeck coefficient.", "The values without an axis are for grains of all orientations side by side.", "While one sign of carrier conducts, the coefficient depends on how the relaxation time changes with energy, and not on its length. The second set of values has scattering in proportion to the density of states, which in doped crystals missed measurements by more, nearly always falling short, and sometimes had the wrong sign.", "Doping only moves the Fermi level in the static crystal's bands, which is crude at 10²¹ per cm³. Phonon drag and polarons are left out, and whether the crystal can be so doped or so heated isn't calculated.", "The remaining notes are on the crystal's structure and ground state.", "The gap of a halide in r²SCAN is typically 25 to 35% too narrow, by our tests."], "caution": "Some of these results are doubtful; see the notes after them.", "values": {"net_doping_per_cm3": [1e+18, 1e+19, 1e+20, 1e+21], "seebeck_coefficient_microvolt_per_K": {"300 K": [767, 569, 372, 186], "600 K": [848, 650, 452, 255], "900 K": [890, 691, 493, 295]}, "seebeck_coefficient_with_scattering_by_density_of_states_microvolt_per_K": {"300 K": [687, 489, 293, 110], "600 K": [794, 596, 398, 204], "900 K": [849, 650, 452, 256]}, "seebeck_coefficient_by_axis_microvolt_per_K": {"a": {"300 K": [763, 565, 368, 184], "600 K": [847, 649, 450, 254], "900 K": [881, 683, 484, 286]}, "b": {"300 K": [771, 573, 375, 182], "600 K": [846, 648, 450, 253], "900 K": [906, 708, 510, 314]}, "c": {"300 K": [796, 598, 401, 210], "600 K": [866, 668, 470, 272], "900 K": [908, 710, 512, 314]}}, "conductivity_over_relaxation_time_1e18_per_ohm_m_s": {"300 K": [0.0026, 0.026, 0.26, 2.2], "600 K": [0.0014, 0.014, 0.14, 1.3], "900 K": [0.00093, 0.0093, 0.092, 0.89]}, "conductivity_over_relaxation_time_by_axis_1e18_per_ohm_m_s": {"a": {"300 K": [0.0054, 0.054, 0.53, 4.4], "600 K": [0.0028, 0.028, 0.28, 2.6], "900 K": [0.0018, 0.018, 0.18, 1.8]}, "b": {"300 K": [0.002, 0.02, 0.2, 1.7], "600 K": [0.001, 0.01, 0.1, 0.93], "900 K": [0.0007, 0.007, 0.07, 0.67]}, "c": {"300 K": [0.00051, 0.0051, 0.05, 0.47], "600 K": [0.00031, 0.0031, 0.031, 0.3], "900 K": [0.00023, 0.0023, 0.023, 0.22]}}, "fermi_level_below_the_valence_band_top_eV": {"300 K": [-0.18, -0.12, -0.06, 0.01], "600 K": [-0.42, -0.3, -0.18, -0.06], "900 K": [-0.68, -0.5, -0.32, -0.14]}, "conductivity_mass_in_electron_masses": {"300 K": [11, 11, 11, 13], "600 K": [21, 21, 21, 22], "900 K": [30, 30, 31, 32]}, "seebeck_mass_in_electron_masses": {"300 K": [8.3, 8.4, 8.4, 8.5], "600 K": [7.8, 7.8, 7.8, 7.6], "900 K": [7.2, 7.2, 7.2, 7.0]}, "highest_power_factor_over_relaxation_time_1e10_W_per_m_K2_s": {"300 K": 7.6, "600 K": 8.3, "900 K": 7.7}, "doping_at_that_power_factor_per_cm3": {"300 K": 1e+21, "600 K": 1e+21, "900 K": 1e+21}, "seebeck_coefficient_at_that_power_factor_microvolt_per_K": {"300 K": 186, "600 K": 255, "900 K": 295}, "gap_of_these_bands_eV": 8.52}, "structure": {"cell": {"a": 4.93, "b": 5.679, "c": 13.933}, "sites": [["Ba", "4a", 0.2243, 0.1561, 0.1586], ["Ga", "4a", 0.1802, 0.1428, 0.4152], ["F", "4a", 0.0158, 0.8619, 0.002], ["F", "4a", 0.0356, 0.8945, 0.4846], ["F", "4a", 0.1189, 0.648, 0.1701], ["F", "4a", 0.1612, 0.0731, 0.8295], ["F", "4a", 0.1905, 0.6018, 0.8447]], "relaxed_in": "r²SCAN", "starting_structure": "a measured one from the Crystallography Open Database"}, "ground_state": {"method": "r²SCAN", "program": "dft", "energy_above_hull_meV_per_atom": 0, "magnetic_order": "none"}, "notes_on_the_results": {"notes": ["The holes are so heavy that they may hop rather than move in bands, which the calculation assumes.", "The bands are r²SCAN's, corrected by a fit to HSE06's own levels at 36 k-points. Near the edges the fit misses a point that is left out of it by about 4 meV, on average.", "The bands have a gap of 8.52 eV, against a gap of 7.10 eV in r²SCAN with spin–orbit coupling.", "Within 0.3 eV of their top, the valence bands have maxima at the zone-boundary point k = (0, 0, 0.5) (one valley), at Γ (one valley, 0.01 eV lower), at Γ (one valley, in one spin–orbit branch, 0.04 eV lower), at the zone-boundary point k = (0, 0, 0.5) (one valley, in one spin–orbit branch, 0.07 eV lower) and further off at other points. Here k is in the reciprocal axes of the conventional cell. Near the valence band's top the fit misses one of HSE06's own levels by 42 meV, so a valley there may be only the fit's, and the holes' masses and coefficients may be well off. Valleys with a barrier of under 15 meV between them count as one. Where the coupling parts the spins, a valley that is named for a point may lie beside it.", "The highest power factor is sought among the dopings of 10¹⁷ to 10²¹ per cm³ that give the coefficient the carriers' own sign, and leave the Fermi level within 0.5 eV of the gap. At 300, 600 and 900 K it is still rising at one of those limits.", "The remaining notes are on the crystal's structure and ground state.", "Learned potentials relaxed some other structures of this formula and put them higher, and DFT didn't calculate them, so one may still be lower."]}, "run_times": {"this_property": ["r²SCAN+SOC single point with band energies, 4 runs (28 atoms, 24 k-points): from 26 s (bands at 6 k-points) to 75 s (bands at 33 k-points) on 16 vCPUs (AMD EPYC), summing to 3.7 min.", "Gaussian-process model of a hybrid's correction to the bands, 3 runs: 1 to 2 s each on 4 vCPUs (AMD EPYC), summing to 5 s.", "HSE06+SOC single point with band energies, 5 runs (28 atoms, 12 k-points, bands at 6 k-points, light settings): 1.9 to 2.3 min each on 32 vCPUs (AMD EPYC), summing to 11 min.", "BoltzTraP2, band interpolation and Boltzmann transport (28 atoms, 72 bands, 83 irreducible k-points): 8 s on 4 vCPUs (AMD EPYC).", "BoltzTraP2, band interpolation and search for valleys (28 atoms, 72 bands, 83 irreducible k-points): 3 s on 4 vCPUs (AMD EPYC).", "Together these used 6.6 vCPU-hours."]}}